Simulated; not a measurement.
{"formula": "MgCd2Se2S", "space_group": "Cmc2_1", "property": "point defect", "of": {"defect": "interstitial H"}, "method": {"name": "r²SCAN+rVV10 supercell at one k-point, searched from several starting structures in PBEsol, corrected for its size, and set against HSE06's band edges", "program": "VASP 6.6.1, with our DFT code for the band edges and the permittivity, and pydefect 0.10.1 for the correction", "known_error": "Hydrogen's levels were 0.07 eV from measured ones on average in eight semiconductors; formation energies were 0.5 eV off for Schottky and Frenkel pairs, nearly all in halides, and a like calculation of neutral oxygen vacancies was 0.8 eV off."}, "notes": ["Charges from +1 to −1 were calculated, in a supercell of 48 atoms whose images lie 10.0 Å apart. There, at one mean-value k-point, away from Γ, VASP relaxed eleven defect structures with PBEsol, and then, with r²SCAN+rVV10, the best at each charge that the defect held. A relaxation stops, often at its first step in the second functional, once it is predicted to gain under 4 meV more in the first or 8 meV in the second, and that gain is counted. One that runs out of steps may have up to 50 meV left. The size correction (after Kumagai and Oba) uses a static permittivity of 8.1 to 8.7 by axis.", "H₂ is taken as no richer than at 1000 K and 1 bar, and all else is at 0 K. Steam and hydrogen's other gaseous compounds are counted only as solids at 0 K, so in a crystal that hydrogen reduces easily the true formation energy is higher.", "Only its likeliest places were calculated, so a lower one may have been missed. Only the nearest neighbours are listed, so longer bonds may be left out. HSE06 often makes so wide a gap too narrow, by a few tenths of an eV or, in the widest, by over 2 eV, so levels may lie further from one edge or both than is given, and one just inside the true gap may be missed. The edges' error also passes into the formation energies of charged states, and of those with a shallow or localised carrier.", "The remaining notes are on the crystal's structure and ground state.", "The gap in r²SCAN+rVV10 is typically 20 to 30% too narrow, by our tests."], "structure": {"cell": {"a": 12.679, "b": 7.286, "c": 6.844}, "sites": [["Mg", "4a", 0, 0.153, 0], ["Cd", "8b", 0.1608, 0.3266, 0.4818], ["Se", "8b", 0.1607, 0.327, 0.869], ["S", "4a", 0, 0.1538, 0.3571]], "relaxed_in": "r²SCAN+rVV10", "starting_structure": "a calculated one from the Alexandria database"}, "values": {"host_band_gap_eV": 2.46, "stable_charges": [1, -1], "transition_levels": [{"charges": "+1/-1", "above_valence_band_eV": 1.88, "below_conduction_band_eV": 0.58}], "formation_energy_with_fermi_level_at_valence_band_top_eV": {"+1": 0.28, "-1": 4.05}, "formation_energy_with_fermi_level_in_mid_gap_eV": 1.51, "growth_for_these_energies": {"favours_the_defect": "most", "chemical_potentials_from_elements_at_0_K_eV": {"H": -0.71}, "in_equilibrium_with": ["H₂ gas at 1000 K and 1 bar"]}}, "ground_state": {"method": "r²SCAN+rVV10", "program": "our DFT code", "energy_above_hull_meV_per_atom": 42, "magnetic_order": "none"}, "notes_on_the_results": {"notes": ["Aligned by the mean electrostatic potential, HSE06's valence-band top lies 0.32 eV below r²SCAN+rVV10's, and its conduction-band bottom 0.19 eV above r²SCAN+rVV10's, whose gap is 1.95 eV with the supercell's settings. Unless it is said below, a deep level stays put while those edges move, so its depth changes by that edge's shift.", "The level (+1/−1) takes more than one electron at once (negative U), and there the charge 0 lies 0.55 eV higher by a hydrogen-like estimate.", "At a charge of +1, it has 1 S at 1.36 Å. At a charge of −1, it has 1 Cd at 1.93 Å and 1 Mg at 1.94 Å."]}, "run_times": {"this_property": ["Our DFT code, r²SCAN single point, 2 runs (12 atoms): 14 s (36 k-points) and 30 s (120 k-points) on 4 vCPUs (AMD EPYC).", "Our DFT code, r²SCAN single point with band energies, 2 runs (12 atoms, 36 k-points): 13 s (bands at 4 k-points) and 38 s (bands at 55 k-points) on 4 vCPUs (AMD EPYC).", "Our DFT code, HSE06 single point with band energies (12 atoms, 36 k-points, bands at 1 k-point): 86 s on 16 vCPUs (AMD EPYC).", "Our DFT code, r²SCAN single point with band energies (12 atoms, 64 k-points, bands at 4 k-points): 12 s on 4 vCPUs (AMD EPYC 9R45).", "Our DFT code, r²SCAN DFPT Γ-point phonons, permittivity and Born charges with their ground state (12 atoms, 60 k-points, 5×5×5 k-mesh for the density and further k-points of its own for the field's response): 7.2 min on 4 vCPUs (Intel Xeon 6975P-C).", "pydefect, finite-size charge corrections, 11 runs: 2 to 3 s each on 4 vCPUs (AMD EPYC), summing to 29 s.", "Its runs, timed or not, include those on the perfect crystal, and any on an element, but not those behind its hull of competing phases."]}}